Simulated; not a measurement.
{"formula": "CoPtCu", "space_group": "Pmmn", "property": "a calculation that gave no result", "of": {"calculation": "magnetocrystalline anisotropy", "settings": {"functional": "r2SCAN", "self-consistent": false}}, "method": {"name": "magnetocrystalline anisotropy, for the crystal as relaxed in r²SCAN", "program": "dft"}, "notes": ["The remaining notes are on the crystal's structure and ground state.", "r²SCAN puts the magnetic metals Cr, Fe and Co too low in energy beside many of their compounds, so one that has been made can seem unstable, most of all where that element is among its competing phases.", "r²SCAN can give a metal moments that are too large, or that the real one lacks, and can choose the wrong order."], "caution": "The crystal's structure or ground state is in some doubt; see the notes after the results.", "structure": {"origin_choice": 2, "cell": {"a": 2.719, "b": 3.452, "c": 8.152}, "sites": [["Co", "2a", 0.25, 0.25, 0.072], ["Pt", "2a", 0.25, 0.25, 0.7525], ["Cu", "2a", 0.25, 0.25, 0.4228]], "relaxed_in": "r²SCAN", "starting_structure": "a calculated one from the Alexandria database"}, "ground_state": {"method": "r²SCAN", "program": "dft", "energy_above_hull_meV_per_atom": 61, "magnetic_order": "antiferromagnetic", "kind_of_order_is_decided_in_this_method": false}, "notes_on_the_results": {"notes": ["The anisotropy is not settled, since the finest k-mesh gives K = 0.21 MJ/m³, but only to within about 0.45. Spin–orbit coupling is added to the collinear state by second variation. In r²SCAN the spin moments within atomic spheres are Co ±2.15, Pt ±0.26 μB. The finest k-mesh has 7,560 points, with 93 empty bands and a smearing of 0.1 eV.", "The remaining notes are on the crystal's structure and ground state.", "The magnetic order is undecided, since the lowest states are too close to rank with confidence."]}, "run_times": {"this_calculation": ["r²SCAN single point with force-theorem magnetic anisotropy, 3 runs (12 atoms, 280 k-points, spin-polarised): from 55 s to 7.6 min (7,560-point k-mesh for the non-self-consistent bands) on 16 vCPUs (Intel Xeon), summing to 12 min.", "pymatgen, Ewald sums of magnetic dipoles: 1 s on 4 vCPUs (Intel Xeon).", "Together these used 3.1 vCPU-hours."]}}